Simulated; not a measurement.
{"formula": "Ce2CoRu3", "space_group": "R-3m", "property": "electric field gradients and quadrupole couplings", "method": {"name": "r²SCAN", "program": "dft", "known_error": "In our tests on 74 crystals, none a known magnet or with a U, 83 quadrupole couplings lay typically 10% from the measured ones, but small ones can be far off, and in four salts with nearly degenerate d orbitals Fe's Mössbauer splittings were mostly 1.6 to 3 times too large."}, "notes": ["The gradients are for atoms at rest. Vzz is the tensor's principal value of largest size. A coupling is the size of eQVzz/h, for the isotope's tabulated quadrupole moment Q (Stone, IAEA, INDC(NDS)-0833, 2021).", "Spin–orbit coupling is left out, which can move the gradients at and beside Ce. In our tests it moved some heavy elements' by next to nothing, and Bi's in Bi₂Se₃ by over half.", "The gradients are those of the magnetic state, whose order, uneven filling of the orbitals or slight distortion can give a site a gradient or an asymmetry that the structure's symmetry forbids. Where it makes a site's atoms differ, the largest is given. An NQR line leaves out the hyperfine field of that order, which would split it.", "The remaining notes are on the crystal's structure and ground state.", "r²SCAN leaves the 4f electron of trivalent Ce at the Fermi level, which can make an insulator a metal. A partly filled 4f shell has several states in r²SCAN, and a calculation can end in one that is up to 0.1 eV per atom above the lowest. r²SCAN puts the magnetic metals Cr, Fe and Co too low in energy beside many of their compounds, so one that has been made can seem unstable, most of all where that element is among its competing phases.", "r²SCAN can give a metal moments that are too large, or that the real one lacks, and can choose the wrong order."], "caution": "Some of these results are doubtful; see the notes after them.", "values": {"sites": {"Ce": {"Vzz_1e21_V_per_m2": null}, "Co": {"Vzz_1e21_V_per_m2": -3.65, "asymmetry": 0.0, "Vzz_axis": "along c", "isotope": "59Co", "quadrupole_coupling_size_MHz": 37.1, "highest_NQR_line_MHz": 7.95}, "Ru": {"Vzz_1e21_V_per_m2": 11.0, "asymmetry": 0.77, "isotope": "101Ru", "quadrupole_coupling_size_MHz": 122, "highest_NQR_line_MHz": 33.6}}}, "structure": {"cell": {"a": 5.552, "c": 11.602}, "sites": [["Ce", "6c", 0, 0, 0.3681], ["Co", "3a", 0, 0, 0], ["Ru", "9d", 0.5, 0, 0.5]], "relaxed_in": "r²SCAN", "starting_structure": "a calculated one, made by putting other elements into a structure from the Materials Project or the Crystallography Open Database and relaxing it with the learned potential PET-OMat"}, "ground_state": {"method": "r²SCAN", "program": "dft", "energy_above_hull_meV_per_atom": 78, "magnetic_order": "ferromagnetic", "kind_of_order_is_decided_in_this_method": false}, "notes_on_the_results": {"notes": ["In 10²¹ V/m², Vzz comes out as +10.2 (asymmetry 0.00) at Ce. That isn't given as a value, since the f shell may be partly filled, and this calculation can't be relied on for which of its orbitals are filled.", "By Löwdin's projections, Co's d orbitals hold 7.61 electrons, and dxy + dx²−y² − (dxz + dyz)/2 − dz² is +0.05, with z along the axis of Vzz. These counts move charge from anions to cations, so they compare only between sites with like neighbours, and to about 0.03 electron. A positive imbalance makes Vzz more positive, but uneven p orbitals, which aren't counted, often outweigh it.", "At Ru, a coarser mesh of k-points may change the gradient by up to a quarter, or by 0.04 × 10²¹ V/m² where it is small.", "The remaining notes are on the crystal's structure and ground state.", "The magnetic order is undecided, since the lowest states are too close to rank with confidence."]}, "run_times": {"this_property": ["r²SCAN single point with electric field gradients, 2 runs (6 atoms, spin-polarised): 69 s (16×16×16 k-mesh) and 1.7 min (13×13×13 k-mesh) on 16 vCPUs.", "r²SCAN single point (6 atoms, 10×10×10 k-mesh, spin-polarised): 3.0 min on 4 vCPUs (Intel Xeon).", "Together these used 57 vCPU-minutes."]}}